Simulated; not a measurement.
{"formula": "Y3ScZn4", "space_group": "R-3m", "property": "Bader charges", "method": {"name": "r²SCAN, with Bader's analysis of the density", "program": "our DFT code", "known_error": "In our tests on over 100 crystals, our DFT code's and VASP's mean charges of an element differed by 0.01 e in the median, and by about 0.3 e at most, in perchlorates, where our DFT code's match a calculation with all the electrons."}, "notes": ["A Bader charge is not an oxidation state: in a salt it's usually smaller, and in an alloy it also counts how the atoms share the space.", "Our own script averages the atoms' charges, and gives any maximum of the density on a bond between two like atoms of a non-metal or metalloid to those atoms.", "Electrons between the atoms, as in an electride, count as an atom's unless the density has a maximum there."], "values": {"mean_charges_e": {"Y": 1.49, "Sc": 1.43, "Zn": -1.47}, "mean_basin_volumes_Å3": {"Y": 17.2, "Sc": 13.5, "Zn": 27.0}}, "structure": {"cell": {"a": 4.961, "c": 24.379}, "sites": [["Y", "3a", 0, 0, 0], ["Y", "6c", 0, 0, 0.2474], ["Sc", "3b", 0, 0, 0.5], ["Zn", "6c", 0, 0, 0.1262], ["Zn", "6c", 0, 0, 0.3775]], "relaxed_in": "r²SCAN", "starting_structure": "a calculated one from the Alexandria database"}, "ground_state": {"method": "r²SCAN", "program": "our DFT code", "energy_above_hull_meV_per_atom": 15, "magnetic_order": "none"}, "run_times": {"this_property": ["Our DFT code, r²SCAN single point with Bader charges (8 atoms, 500 k-points): 17 s on 4 vCPUs (AMD EPYC)."]}}